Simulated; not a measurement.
{"formula": "AgCuZnGeTe4", "space_group": "I-4", "property": "surface energy and work function", "of": {"face": "(0 0 1)", "terminations": ["half a plane of AgCu, with 2 Te at 1.51 Å beneath it as cut", "half a plane of AgCu, with 2 Te at 1.51 Å beneath it as cut"]}, "method": {"name": "r²SCAN+rVV10 on a slab", "program": "dft", "known_error": "In our r²SCAN tests, work functions were 0.2 eV too low on average and up to 0.7 (37 faces of 16 crystals), and five elements' mean surface energies within 21% of measurement; compounds' are untested."}, "notes": ["The surface stress is rough: in our test on one face of a metal, it went from 0.8 to 1.9 N/m with the mesh and the thickness.", "The cut leaves half of one plane on each side, and a face that ends in a whole plane can have very different values.", "The cut breaks 5.4 Ag–Te (2.72 Å) and 5.4 Cu–Te (2.54 Å) bonds per nm², for the two new faces together.", "The slab's two sides end in the same planes, but their atoms may lie differently, so its energy and stress are their means, and any pair of numbers has one for each.", "The slab is bare and stoichiometric. A learned potential (PET-OMat) chose its cut and starting positions, from which r²SCAN+rVV10 relaxed it, with its middle held. A reconstruction may have been missed, and no other thickness was tried.", "The values leave out spin–orbit coupling.", "The remaining notes are on the crystal's structure and ground state.", "r²SCAN+rVV10 puts Cu's and Ag's filled d levels too high, so such a compound's gap is typically 0.6 to 1.1 eV too narrow, and can close."], "caution": "Some of these results are doubtful; see the notes after them.", "structure": {"cell": {"a": 6.098, "c": 12.204}, "sites": [["Ag", "2a", 0, 0, 0], ["Cu", "2b", 0, 0, 0.5], ["Zn", "2c", 0, 0.5, 0.25], ["Ge", "2d", 0, 0.5, 0.75], ["Te", "8g", 0.2345, 0.2393, 0.6236]], "relaxed_in": "r²SCAN+rVV10", "starting_structure": "a calculated one from the Open Quantum Materials Database", "slab": {"atoms": 48, "thickness_A": 18.3, "surface_cell": {"a": 6.1, "b": 12.2, "gamma": 90.0}}}, "values": {"mean_surface_energy_J_per_m2": 0.59, "work_function_eV": [4.5, 4.5], "mean_tensile_surface_stress_averaged_over_directions_N_per_m": 0.2, "outer_atoms_move_out_from_slab_middle_A": [{"Ag": -0.82, "Cu": -1.0}, {"Ag": -0.82, "Cu": -1.02}]}, "ground_state": {"method": "r²SCAN+rVV10", "program": "dft", "energy_above_hull_meV_per_atom": 25, "magnetic_order": "none"}, "notes_on_the_results": {"notes": ["Relaxing moves Cu atoms by up to 1.1 Å, so the values are of a face that has rearranged, and may no longer end as it was cut.", "The slab has a gap of 0.14 eV, at whose middle the Fermi level is taken.", "Another cut of this face gives 0.6 J/m², as the mean of its two sides.", "Another cut of this face gives 0.64 J/m², as the mean of its two sides."]}, "run_times": {"this_property": ["The learned potential PET-OMat, first guess at the structure, which DFT may not use (8 atoms): 14 s on 4 vCPUs (AMD EPYC).", "The learned potential PET-OMat, screening and relaxations of candidate slabs, 4 runs (at most 112 atoms): from 52 s (1 face) to 7.0 min (14 faces) on 16 vCPUs (AMD EPYC), summing to 11 min.", "r²SCAN+rVV10 relaxation in a fixed cell, 7 runs (cell with vacuum): from 91 s (24 atoms, 25 k-points, 5 steps) to 7.3 min (48 atoms, 20 k-points, 10 steps) on 16 vCPUs (AMD EPYC), summing to 27 min.", "r²SCAN+rVV10 single point, 12 runs: from 57 s (8 atoms, 1,024 k-points) to 4.3 min (48 atoms, 40 k-points, cell with vacuum) on 16 vCPUs (AMD EPYC), summing to 31 min.", "r²SCAN+rVV10 single point with band energies, 4 runs (cell with vacuum): from 2.9 min (24 atoms, 72 k-points, bands at 20 k-points) to 7.4 min (48 atoms, 45 k-points, bands at 17 k-points) on 16 vCPUs (AMD EPYC), summing to 21 min.", "Together these used 24 vCPU-hours.", "These runs were for 7 cuts of its faces together."]}}